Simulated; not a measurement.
{"material": "amorphous Ta₅₈Zr₄₂ oxide", "nominal_atomic_percent": {"O": 69.6, "Ta": 17.63, "Zr": 12.77}, "how_its_cells_were_made": "The learned potential PET-MAD-S 1.6 cooled 6 melts of about 102 atoms (starting temperature 4000 to 4500 K) at 89 to 98 K/ps, with its pressure corrected to DFT's, to 45% of their starting temperature, and then to 300 K in a few ps. VASP, in r²SCAN+rVV10 without spin, then relaxed each glass's atoms and volume at 0 K. Springs kept the hot anions from pairing. So fast a quench leaves more disorder than a real glass has, and the composition may really crystallise or unmix.", "cell": "Number 2 of 6. One cell's values scatter about the glass's.", "atoms_in_the_cell": {"O": 71, "Ta": 18, "Zr": 13}, "structure": {"method": "A learned potential's quench, last relaxed in r²SCAN+rVV10 by our DFT code.", "cubic_cell_side_angstrom": 11.183, "positions_angstrom": {"O": [[4.95, 4.34, 8.6], [9.5, 8.21, 8.09], [10.74, 3.74, 11.11], [3.5, 5.94, 2.07], [2.7, 10.54, 4.5], [7.1, 1.86, 4.02], [2.95, 3.06, 3.17], [10.98, 3.53, 6.09], [9.66, 0.42, 3.02], [0.42, 6.13, 1.42], [0.16, 8.45, 2.86], [7.51, 4.64, 9.94], [2.51, 9.66, 8.91], [2.77, 0.38, 7.32], [1.8, 7.89, 4.98], [2.47, 3.69, 10.05], [9.21, 3.73, 7.87], [5.27, 0.4, 5.97], [9.22, 5.87, 0.32], [4.88, 2.93, 0.87], [1.74, 6.17, 10.18], [5.11, 9.15, 0.5], [7.69, 10.73, 5.55], [7.95, 8.25, 10.85], [3.54, 7.07, 8.57], [5.14, 9.46, 8.97], [8.39, 7.82, 2.17], [6.7, 9.46, 3.34], [3.27, 8.43, 2.52], [4.46, 6.07, 10.8], [8.24, 2.47, 1.84], [10.9, 7.66, 10.79], [4.91, 1.47, 2.97], [10.71, 3.01, 3.44], [2.1, 5.04, 7.64], [1.79, 0.81, 9.73], [9.76, 6.19, 3.12], [8.49, 4.21, 4.01], [0.53, 9.73, 6.74], [7.29, 11.0, 0.39], [10.87, 6.02, 6.17], [4.84, 6.6, 6.59], [1.25, 10.66, 2.33], [6.09, 7.12, 1.46], [1.19, 7.5, 7.79], [5.22, 0.72, 9.78], [7.2, 4.71, 1.31], [0.27, 9.58, 9.53], [6.59, 8.59, 6.61], [7.24, 5.39, 6.92], [8.01, 2.17, 10.21], [0.47, 1.12, 6.79], [6.19, 3.16, 6.18], [6.42, 6.95, 9.1], [6.89, 6.85, 4.54], [3.57, 5.27, 5.15], [1.16, 5.28, 3.8], [8.98, 1.77, 5.55], [5.79, 4.59, 3.54], [7.86, 10.35, 8.98], [0.34, 3.01, 8.69], [9.28, 8.46, 5.08], [9.93, 9.57, 0.87], [1.86, 2.4, 0.98], [10.83, 1.13, 0.28], [10.57, 5.65, 8.99], [7.51, 1.59, 7.75], [10.26, 0.35, 8.73], [3.52, 0.18, 0.8], [2.84, 8.38, 11.06], [3.8, 8.84, 6.6]], "Ta": [[3.62, 1.83, 1.67], [7.06, 0.58, 9.85], [1.55, 8.12, 9.56], [1.9, 9.1, 3.5], [0.92, 11.01, 8.09], [9.09, 2.17, 3.63], [4.16, 7.4, 0.98], [3.48, 5.11, 9.32], [0.17, 4.62, 7.6], [2.88, 4.85, 3.46], [3.67, 10.63, 6.1], [7.49, 8.94, 4.99], [10.26, 7.53, 1.66], [10.77, 11.07, 1.61], [5.41, 7.96, 7.95], [1.06, 2.34, 10.49], [6.93, 1.33, 5.88], [11.18, 5.63, 10.82]], "Zr": [[7.69, 5.94, 2.96], [10.65, 8.07, 6.54], [6.98, 9.22, 1.34], [5.85, 5.2, 5.54], [8.65, 3.66, 0.19], [10.51, 4.79, 4.46], [9.94, 1.88, 7.4], [7.11, 6.38, 10.87], [3.89, 10.36, 10.3], [6.23, 2.97, 2.46], [7.21, 3.84, 8.06], [9.39, 9.29, 9.7], [2.8, 6.83, 6.52]]}}, "density": {"method": "The volume that VASP's r²SCAN+rVV10 gave after the learned potential's quench.", "known_error": "It was 4% from the measured density (root mean square) in 45 oxide glasses and dense films.", "g_per_cm3": 6.62}, "thermal_conductivity": {"method": "Calculated by the harmonic theory of Allen and Feldman, in r²SCAN+rVV10 without spin, by our plane-wave PAW DFT code. That relaxed the cell's atoms again at its volume, to 0.003 eV/Å, and found its force constants by perturbation theory, at 500 eV and Γ. They were interpolated to 4×4×4 wavevectors, with the long-ranged forces of the Born charges. A mode's diffusivity sums its couplings to the others by the heat flux, and we gave that sum's delta function a Gaussian's standard deviation of 1.1 meV, which is four spacings of the lower half of the modes. The modes have Bose–Einstein statistics, and the structure is frozen at every temperature. Anharmonicity, the long free paths of sound waves, any electrons' heat and a film's interfaces are left out.", "known_error": "It usually reads low, and it failed its check on films. For about 55 bulk oxide glasses at room temperature, it gave a median 0.8 of the measured value, and 0.65 to 1.1 for eight in ten. About a quarter of those were measured as diffusivities, which we multiplied by our own heat capacities. For 19 oxide and nitride films the median was 0.8 too, but that range was 0.5 to 1.6, and it predicted the changes between one laboratory's films no better than assuming none. In–Zn and In–Ga–Zn oxides read 0.45 to 0.75, and no oxide of Hf or Zr could be checked. Other temperatures are nearly unchecked, and the cold values can be much lower still, as Si₃N₄'s was at 100 K.", "cautions": ["Some of these results are doubtful; see the notes after them."], "at_300_k_w_per_m_k": 0.726, "along_x_y_and_z_at_300_k_w_per_m_k": [0.68, 0.747, 0.752], "by_temperature_w_per_m_k": {"100 K": 0.376, "150 K": 0.509, "200 K": 0.605, "250 K": 0.675, "300 K": 0.726, "400 K": 0.793, "500 K": 0.832, "600 K": 0.856}, "notes_on_the_results": {"cautions": ["In this cell, some interpolated modes away from Γ are imaginary, and are left out."]}}, "dielectric_response": {"method": "Perturbation theory in r²SCAN+rVV10 by our DFT code, on a shifted 2×2×2 mesh, with the ions' part from the harmonic modes at Γ. One soft mode can dominate that part in a cell.", "known_error": "These weren't themselves checked against measurements. In 356 oxide cells both constants were a median 2% above those of a method in VASP, whose static constant erred by about 25% against measured oxides. That one was 1.6 to 1.8 times too high for five of nine films with much La or Zr, and only 0.4 to 0.6 of the four highest measured constants, those of Nb₂O₅, SrTa₂O₆, LaLuO₃ and a bismuth borate.", "electronic_dielectric_constant": 4.31, "static_dielectric_constant": 20.3, "mean_born_charges_e": {"O": -2.46, "Ta": 5.93, "Zr": 5.24}}, "run_times": ["r²SCAN+rVV10 relaxation, perturbation theory with a field and Allen–Feldman sums in our DFT code (102 atoms): 682 s on 16 vCPUs (AMD EPYC)."]}